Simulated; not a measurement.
{"formula": "LiSr2Fe2N3", "space_group": "C2/c", "property": "band gap and magnetic moments under pressure", "method": {"name": "r²SCAN, from cells of slightly less and more volume with the shape and atoms relaxed, at 0 K", "program": "dft", "known_error": "In our tests of r²SCAN on nine mostly stiff crystals without moments, the gap's dE/d ln V was on average 1.0 eV from the measured one and its dE/dP 7 meV per GPa, though a soft crystal's error per GPa can be many times that, and those tests say nothing of a magnet's slopes."}, "notes": ["The remaining notes are on the crystal's structure and ground state.", "r²SCAN can choose the wrong magnetic order, or give one to a crystal that really has none."], "caution": "Some of these results are doubtful; see the notes after them.", "structure": {"cell": {"a": 6.56, "b": 11.387, "c": 6.558, "beta": 93.45}, "sites": [["Li", "4e", 0, 0.1855, 0.25], ["Sr", "8f", 0.2452, 0.0664, 0.901], ["Fe", "8f", 0.1305, 0.2956, 0.6076], ["N", "4e", 0, 0.5878, 0.25], ["N", "8f", 0.1375, 0.1389, 0.5152]], "relaxed_in": "r²SCAN", "starting_structure": "a calculated one from the Materials Project"}, "values": {"gap_slope_with_pressure_meV_per_GPa": -11.2, "gap_slope_with_log_volume_eV": 0.87, "least_direct_gap_slope_with_log_volume_eV": 0.69, "log_moment_slope_with_log_volume": 0.69, "hydrostatic_bulk_modulus_GPa": 77.6}, "ground_state": {"method": "r²SCAN", "program": "dft", "energy_above_hull_meV_per_atom": 0, "band_gap_eV": 0.68, "magnetic_order": "antiferromagnetic"}, "notes_on_the_results": {"notes": ["With 2% less and more volume (steps of 0.02 in ln V), and the shape and atoms relaxed, in the same magnetic order, the pressure changes by +1.62 and −1.48 GPa, which is a bulk modulus of 77.6 GPa. Each 1% of volume changes a by 0.37%, b by 0.25% and c by 0.37%, and the angles too.", "The r²SCAN gap changes by −17 meV when squeezed and by +18 meV when stretched, so dE/d ln V is 0.87 eV and dE/dP is −11.2 meV per GPa.", "The least direct gap changes by −13 meV when squeezed and by +14 meV when stretched, so its dE/d ln V is 0.69 eV and its dE/dP is −8.8 meV per GPa.", "The integral of the spin density's size, which is 0.77 μB per atom, changes by −1.41% when squeezed and by +1.37% when stretched, so d ln m/d ln V is 0.69.", "A slope of under 1 eV in the volume is within the method's error, so even its sign is unsure.", "The remaining notes are on the crystal's structure and ground state.", "Without a U, the gap in r²SCAN of a compound with moments on an open d shell can be several times too narrow."]}, "run_times": {"this_property": ["r²SCAN relaxation in a fixed cell, 7 runs (16 atoms, 180 k-points, spin-polarised): from 34 s (2 steps) to 74 s (5 steps) on 16 vCPUs (AMD EPYC), summing to 6.3 min.", "r²SCAN single point with band energies, 3 runs (16 atoms, 180 k-points, spin-polarised): from 30 s (bands at 62 k-points) to 33 s (bands at 58 k-points) on 16 vCPUs (AMD EPYC), summing to 93 s.", "Together these used 2.1 vCPU-hours."]}}